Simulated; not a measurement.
{"what": "The passage of one Cu atom through monolayer h-BN with a single B vacancy.", "series": ["Metals through monolayer h-BN with a single B vacancy (the metal changes)", "Cu through monolayer h-BN with a single B vacancy, under biaxial tension (the strain changes)", "Cu through openings in monolayer h-BN (the opening changes)"], "method": "Plane-wave PAW DFT in our DFT code, with a smooth cutoff about 510 eV, Gaussian smearing of 0.01 eV, a dipole correction and a search for lower electronic states at each minimum and top. Structures, and every value that names no other method, are from r²SCAN+rVV10 on Γ alone, at its own lattice constant. The values of HSE06+rVV10, rev-vdW-DF2, RPBE are single points at those structures, and not their own minima or saddles. HSE06's rVV10 has our DFT code's own fitted damping. RPBE has no dispersion. The periodic cell is neutral, with one guest, and the sheet free-standing, with no substrate, metal film or field. Energies are static, with no zero-point or thermal terms, and with collinear spin and no spin–orbit coupling.", "search": "The learned potential PET-MAD-S 1.6 proposed the structures: it dropped the atom on up to ten spots of each face (or of one, where they're alike) and put it at 16 random places in the sheet, all within 2.3 Å of the defect's middle, and relaxed 2 ways through, of which 1 had its minima relaxed in DFT. The minima and tops given here were then relaxed in r²SCAN+rVV10, with every atom free and the cell fixed, the tops by a climbing elastic band. The atom was also dropped into the widest channel in r²SCAN+rVV10 itself. The path is the lowest over all those hops, which may be joined through copies by symmetry. Hops that looked far lower than the highest weren't climbed. No path was tried on which the atom stays behind in place of one of the sheet's, so a lower route may exist.", "lab_check": "The barriers are unchecked, as we found no measured one for a metal's passage through a known opening. Against related measurements, mostly on supported sheets or bulk crystals, r²SCAN+rVV10 missed two of our marks. Taking a top under the free atom's energy plus 0.3 eV as passable, it gave 4 of 5 reported outcomes (3 of them inferred with DFT's help), but not the only one that was blocked, Au at bilayer silica. For K on graphene it gave a binding 46% (0.46 eV) stronger, and a height just over 7% lower, than those on graphite, against marks of 25% and 7%. It met our marks on 6 bond lengths in graphene's holes (1.2% off on average; 4 are EXAFS fits of N-doped carbon powders) and on adatoms' sites and magnetism (5 of 6 right, but not Co's site).", "known_errors": "The search can miss a lower path or minimum. A second one, with other random starts and twice the effort, moved 5 of 58 random cases' barriers by over 0.1 eV: one down by 0.4 eV (53%), and four up by 8 to 14%. Another learned potential led DFT to a barrier over 0.1 eV lower in 2 of 27 (by 4 to 5%), and to such a deeper minimum in 1 of 28 (by 7% of its binding). Cells about twice as large moved 10 barriers by 0.05 eV on average (1.5% of their mean, but 45% of the smallest), and their binding energies by up to 7%, though the cases that depend most on the k-mesh weren't among them. In 4 cases VASP, on the same structures, differed by up to 0.02 eV in the barrier (at most 8%) and up to 0.13 eV in the binding energy (29% of that one).", "definitions": "A minimum counts if the guest has pulled none of the sheet's atoms from its place and lies within 3.1 Å of the defect's axis, or else only where no other was found. A landing is the lowest such one that an atom dropped from that side relaxed into, which can lie within the sheet, or at which the proposed paths stopped at over 0.5 Å from the middle on that side, if the way from there has the same top. A barrier is the path's top over that landing, so it leaves out the energy to get away again afterwards. The binding energy is the free atom's and the empty sheet's, less that of the deepest minimum that counts, which needn't lie on the path. A height is over the sheet's middle plane, as that lies about the atom. The solid metal is fcc Cu.", "empty_sheet": {"cell": "N36B35", "unstrained_lattice_constant_A": 2.499, "faces_are_alike": true, "widest_straight_channel_radius_to_the_nuclei_A": 1.56, "buckling_A": 0.51, "cell_moment_muB": {"r²SCAN+rVV10": 1.0, "HSE06+rVV10": 1.0, "rev-vdW-DF2": 1.0, "RPBE": 1.0}, "highest_filled_and_lowest_empty_level_from_the_upper_vacuum_eV": {"r²SCAN+rVV10": [-6.07, -4.8], "HSE06+rVV10": [-6.62, -4.47]}, "about": "This is the lowest form that was found from starts near the plain cut. One whose atoms have hopped to other sites could be lower.", "largest_move_as_the_opening_relaxed_A": 0.3}, "free_atom_moment_muB": {"r²SCAN+rVV10": 1.0, "HSE06+rVV10": 1.0, "rev-vdW-DF2": 1.0, "RPBE": 1.0}, "outcome": "In r²SCAN+rVV10 the cell's moment is 2 μB at the upper landing and 0 at the top, so the barrier assumes that the spin changes freely on the way. In r²SCAN+rVV10 the opening holds the atom 6.0 eV more tightly than the perfect sheet does, so getting away costs more than passing.", "energies": {"barrier_from_above_eV": {"r²SCAN+rVV10": 0.66, "HSE06+rVV10": 0.72, "rev-vdW-DF2": 0.51, "RPBE": 0.57}, "binding_energy_eV": {"r²SCAN+rVV10": 6.58, "HSE06+rVV10": 6.08, "rev-vdW-DF2": 6.13, "RPBE": 5.5}, "top_over_the_free_atom_eV": {"r²SCAN+rVV10": -5.93, "HSE06+rVV10": -5.36, "rev-vdW-DF2": -5.61, "RPBE": -4.93}, "deepest_minimum_over_the_solid_metal_eV": {"r²SCAN+rVV10": -2.45}, "top_over_the_solid_metal_eV": {"r²SCAN+rVV10": -1.79}, "deepest_minimum_over_an_adatom_on_the_perfect_sheet_eV": {"r²SCAN+rVV10": -6.0, "HSE06+rVV10": -5.83, "rev-vdW-DF2": -5.78, "RPBE": -5.62}, "top_over_an_adatom_on_the_perfect_sheet_eV": {"r²SCAN+rVV10": -5.35, "HSE06+rVV10": -5.11, "rev-vdW-DF2": -5.27, "RPBE": -5.04}}, "agreement": {"barrier_from_above": "The 4 functionals span 0.21 eV (32% of r²SCAN+rVV10's value), and agree on the sign.", "binding_energy": "The 4 functionals span 1.08 eV (16% of r²SCAN+rVV10's value), and agree on the sign.", "top_over_the_free_atom": "The 4 functionals span 1.00 eV (17% of r²SCAN+rVV10's value), and agree on the sign."}, "rates": {"about": "log₁₀ of the passages a second of an atom at the upper landing, by Arrhenius's law with an assumed, and not calculated, attempt frequency of 10¹³ per second. It leaves out getting away on the far side, and the atom's leaving by easier ways.", "at_100_C": {"r²SCAN+rVV10": 4.1, "HSE06+rVV10": 3.3, "rev-vdW-DF2": 6.1, "RPBE": 5.3, "spread_in_decades": 2.8}, "at_400_C": {"r²SCAN+rVV10": 8.1, "HSE06+rVV10": 7.6, "rev-vdW-DF2": 9.2, "RPBE": 8.7, "spread_in_decades": 1.6}}, "landing_from_above": {"height_A": 1.02, "nearest_neighbours_A": {"N": [1.81, 1.81, 1.81]}, "guest_hirshfeld_moment_muB": 0.83, "guest_bader_charge_e": 1.04, "largest_move_of_a_sheet_atom_A": 0.97, "cell_moment_muB": {"r²SCAN+rVV10": 2.0, "HSE06+rVV10": 2.0, "rev-vdW-DF2": 2.0, "RPBE": 2.0}, "highest_filled_and_lowest_empty_level_from_the_upper_vacuum_eV": {"r²SCAN+rVV10": [-5.79, -4.34], "HSE06+rVV10": [-6.38, -3.94]}}, "top_of_the_path": {"height_A": 0.5, "nearest_neighbours_A": {"N": [1.72, 1.76, 1.79]}, "guest_hirshfeld_moment_muB": 0.0, "guest_bader_charge_e": 1.04, "largest_move_of_a_sheet_atom_A": 1.17, "cell_moment_muB": {"r²SCAN+rVV10": 0.0, "HSE06+rVV10": 0.0, "rev-vdW-DF2": 0.0, "RPBE": 0.0}, "highest_filled_and_lowest_empty_level_from_the_upper_vacuum_eV": {"r²SCAN+rVV10": [-5.87, -4.93], "HSE06+rVV10": [-6.52, -4.59]}, "energy_of_bending_the_sheet_alone_eV": 0.73}, "path": {"about": "From above to below, in r²SCAN+rVV10. Energies count from the landing from above, and the images' include the smearing's entropy.", "steps": [{"minimum_eV": 0.0, "height_A": 1.02, "nearest_neighbours_A": {"N": [1.81, 1.81, 1.81]}}, {"hop": "climbed", "top_eV": 0.66, "images_height_A": [1.02, 0.97, 0.5, 0.01, -0.57, -1.02], "images_eV": [0.0, 0.11, 0.66, 0.57, 0.65, 0.0], "images_cell_moment_muB": [2.0, 2.0, 0.0, 0.0, 0.0, 2.0], "its_dips_relaxed": [{"minimum_eV": 0.57, "height_A": -0.0, "nearest_neighbours_A": {"N": [1.75, 1.75, 1.8], "B": [2.31, 2.31]}}]}, {"minimum_eV": 0.0, "height_A": -1.02, "nearest_neighbours_A": {"N": [1.81, 1.81, 1.81]}}], "crosses_this_far_from_the_axis_A": 0.3, "higher_paths_tops_eV": [1.0]}, "structures": {"about": "Cartesian positions in Å, from r²SCAN+rVV10, of the guest and of 24 of the sheet's atoms about its way.", "cell": [[14.996, 0.0, 0.0], [-7.498, 12.987, 0.0], [0.0, 0.0, 14.0]], "empty": ["N 1.34 -0.78 0.00", "B -1.26 2.16 0.10", "N 0.02 1.59 0.26", "N -1.25 3.62 0.09", "B 1.22 -2.18 0.00", "N 2.50 -2.89 0.01", "B 2.50 0.03 0.00", "N 3.75 -0.72 -0.01", "B 1.28 2.18 0.10", "N 2.52 1.46 0.01", "B 0.00 4.34 0.08", "N 1.26 3.63 0.08", "B 3.74 -2.16 0.00", "B 3.76 2.18 0.00", "N -3.76 -0.73 -0.09", "B -3.75 -2.17 -0.08", "N -2.51 -2.91 -0.08", "B -2.50 0.01 -0.10", "N -1.37 -0.81 -0.26", "B -3.75 2.16 0.00", "N -2.50 1.44 0.00", "B 0.00 -4.35 0.00", "B -1.25 -2.20 -0.10", "N -0.01 -2.91 -0.02"], "landing_from_above": ["Cu 0.00 0.00 1.43", "N 1.44 -0.83 0.71", "B -1.26 2.21 0.35", "N 0.00 1.66 0.71", "N -1.26 3.63 0.07", "B 1.28 -2.20 0.35", "N 2.52 -2.91 0.06", "B 2.55 -0.01 0.35", "N 3.77 -0.73 0.06", "B 1.27 2.21 0.35", "N 2.50 1.45 0.28", "B 0.00 4.34 0.00", "N 1.26 3.63 0.07", "B 3.76 -2.17 0.00", "B 3.75 2.16 0.06", "N -3.78 -0.73 0.07", "B -3.76 -2.17 0.00", "N -2.52 -2.91 0.07", "B -2.55 -0.01 0.35", "N -1.44 -0.83 0.71", "B -3.75 2.16 0.07", "N -2.50 1.45 0.29", "B 0.00 -4.32 0.06", "B -1.28 -2.20 0.35", "N 0.00 -2.89 0.28"], "top_of_the_path": ["Cu 0.18 0.13 0.82", "N 1.51 -0.96 1.14", "B -1.32 2.26 -0.14", "N -0.10 1.65 0.06", "N -1.29 3.68 -0.32", "B 1.35 -2.27 0.62", "N 2.55 -2.95 0.22", "B 2.55 -0.09 0.60", "N 3.79 -0.76 0.28", "B 1.23 2.19 0.11", "N 2.45 1.39 0.36", "B -0.01 4.35 -0.25", "N 1.24 3.63 -0.09", "B 3.78 -2.20 0.16", "B 3.71 2.13 0.20", "N -3.75 -0.71 0.00", "B -3.73 -2.15 0.04", "N -2.48 -2.88 0.16", "B -2.51 0.04 0.08", "N -1.33 -0.73 0.36", "B -3.78 2.18 -0.19", "N -2.53 1.47 -0.10", "B 0.01 -4.33 0.21", "B -1.22 -2.17 0.35", "N 0.03 -2.90 0.44"]}, "run_times": ["relaxation with r²SCAN+rVV10 in our DFT code (2 atoms): 4 s on 8 vCPUs (AMD EPYC).", "starting structures, relaxed by the learned potential PET-MAD-S 1.6 (71 atoms): 75 s on 4 vCPUs (AMD EPYC).", "r²SCAN+rVV10 relaxations in our DFT code, with searches for lower electronic states, 18 runs (71 to 72 atoms): 62 to 225 s each on 16 vCPUs (AMD EPYC).", "a search for resting places and paths, by the learned potential PET-MAD-S 1.6 (72 atoms): 335 s on 8 vCPUs (AMD EPYC).", "r²SCAN+rVV10 climbing elastic band in our DFT code, with a search for lower electronic states at its top, 2 runs (72 atoms): 288 to 559 s each on 16 vCPUs (AMD EPYC).", "single points in our DFT code, with searches for lower electronic states, by r²SCAN+rVV10, rev-vdW-DF2, RPBE, 4 runs (1 to 72 atoms): 37 to 156 s each on 16 vCPUs (AMD EPYC).", "HSE06+rVV10 single point in our DFT code, started from r²SCAN+rVV10's, with searches for lower electronic states, 2 runs (72 atoms): 21 to 29 s each on one H100.", "single points in our DFT code, with searches for lower electronic states, by r²SCAN+rVV10 (71 atoms): 52 s on 16 vCPUs (AMD EPYC).", "HSE06+rVV10 single point in our DFT code, started from r²SCAN+rVV10's, with searches for lower electronic states, 2 runs (1 to 71 atoms): 18 to 27 s each on one H200.", "r²SCAN+rVV10 relaxation of the solid metal in our DFT code (1 atoms): 9 s on 8 vCPUs (AMD EPYC)."]}